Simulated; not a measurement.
{"step": "Si2H6* → 2 SiH3*", "covered_by": "N(CH3)2*, 5 in the cell, or 4.5 a nm²", "face": "Mo(110)", "about": "Part of a network of reactions for the thermal atomic layer deposition of Mo on itself. The slab was cut from the crystal at rev-vdW-DF2's lattice (a = 3.149 Å), and is 6.7 Å thick, with its lowest 50% of atoms held. In rev-vdW-DF2's tests of this slab with Cl, CO and an adatom, a finer k-mesh than the energies' moved an energy of adsorption by up to 0.03 eV (1.5%), a wider cell (where the site was the same) by 0.02 eV (0.8%), and more held layers by 0.02 eV (0.9%), where the percentages are of those energies' mean size. ", "method": "Plane-wave PAW DFT in our DFT code. rev-vdW-DF2 made the structures and vibrations, from starts that learned potentials proposed, and r²SCAN+rVV10, optB88-vdW and RPBE are single points on those structures. optB88-vdW is close kin to rev-vdW-DF2, so their agreement shows little. RPBE has no dispersion, so it binds large fragments too weakly, to the slab and to each other. A star marks what is adsorbed. Energies are electronic, with no zero-point energy unless they say so. PET-MAD ran with D3 dispersion. The slab is Mo64, with its lowest 32 atoms held, in a cell of 1.12 nm² by 27.5 Å, with a dipole correction. Its k-mesh is 2×2 shifted for structures and 3×3 for energies, which are extrapolated from a Gaussian smearing of 0.2 eV. Each energy had a search for lower electronic states. rev-vdW-DF2's also tested for a magnet, and the other methods have spin only where it found one. In a bond or a structure the slab's atoms are marked (s) and the layer's (l), and z is from the slab's highest atom under the layer alone. Atoms count as bonded within 1.22 times the sum of their covalent radii plus 0.1 Å, and hollows of different stacking aren't told apart. Wavenumbers are with the slab held still, so by the reduced mass the stretch of a bond to one of its atoms is too low, by up to about half where that atom is much the lighter. The layer is held still too, so the stretch of a heavy atom's bond to one of its light atoms can be several times too low. The layer's copies are spectators, and whatever the equation names is added to them. Every structure has that same count, which stay whole on the slab but are arranged anew, and its energy is taken against the layer alone, as its own search arranged it, which needn't be the lowest way. What is added can squeeze the spectators into the rest of a small cell, which can cost more than on a wide face at this coverage. Only a metal atom that is added, bare or in a complex, may bond to spectators, and not if one of its ligands is their like. Any other bond to one counts as another species, and so as another step. Whether such a layer would form, or last at a process's temperature, isn't tested here. Each reactant and product is at its lowest found, in a cell of its own with the whole layer. But Si2H6* was sought by landing the free molecule, so a lower form may lie behind a barrier. A path may pass through such a form, and the values still count from the given one.", "the_layer_alone_in_rev-vdW-DF2": {"copies_by_their_bonds": {"N to 2 Mo": 3, "H to 1 Mo; N to 2 Mo": 2}}, "search": "The learned potential PET-MAD began 36 scans and 80 guesses with the bonds half made, and refined the lowest. DFT tried 1 of its lowest paths, and a lower one may exist. Moves between sites, of the spectators too, are taken to be faster than the step.", "known_errors": ["Against 15 barriers of small molecules on Ru, Rh, Ir and NiAl, derived from measurements (three are those of functionals that match molecular beams, one of them RPBE), the mean absolute error was 0.41 eV (46% of the mean size) in rev-vdW-DF2, 0.50 (55%) in r²SCAN+rVV10, 0.35 (39%) in optB88-vdW and 0.16 (18%) in RPBE. On average rev-vdW-DF2 put the 7 from the gas 0.56 eV (77%) too low, the 5 splittings on the surface 0.29 eV (31%) too low and the 3 recombinations 0.28 eV (22%) too high. In rev-vdW-DF2, 29 differences between them of over 0.2 eV (0.87 on average) were 58% off, and 86% had the right sign. So rev-vdW-DF2 missed our pass mark (0.2 eV and 25%, with differences under 50% off and 85% right in sign). RPBE met it. Trends between faces are barely tested. No measured case had a halogen, a precursor or a large ligand, or was on Mo or a silicide.", "That check is of clean faces. Among spectators only two values were checked, water's binding among O on Ru and CO's barrier to burning among O on Rh (with 0.44 of a layer, against the measured 0.5), and the mean absolute error was 0.18 eV (20% of the mean size) in rev-vdW-DF2, 0.33 (37%) in r²SCAN+rVV10, 0.18 (21%) in optB88-vdW and 0.27 (30%) in RPBE. These are too few for a pass.", "A lower arrangement may exist. A fragment that is no step's reactant has seldom had such a start.", "Of 161 random states and tops on covered faces, a search twice as long from another seed found one lower by over 0.1 eV for 29 (18%), by 1.12 eV at most, and only a higher one for 25. It found one for 1 of the 2 that had none.", "In 14 random cases with no spin in the narrower cells, VASP's r²SCAN+rVV10 gave the saddles' heights over their two ends within 0.008 eV of this program's on average (1.0% of their mean size), and 0.04 eV at worst."], "outcome": "On the lowest proposed path DFT couldn't converge this step's saddle, so the barrier is only an estimate, which may be too high or too low. The top is no stationary point: DFT relaxed it with its reacting coordinates held where PET-MAD's path was highest, and with springs on any other bond within the adsorbate that was about to part. ", "reaction_energy_eV": {"covered": {"rev-vdW-DF2": -2.83, "r²SCAN+rVV10": -3.29, "optB88-vdW": -2.47, "RPBE": -1.46, "range": "1.83 eV, 73% of their mean size (0.82 eV without RPBE)", "signs": "agree"}}, "in_rev-vdW-DF2": {"apart": {"Si2H6*": "it lies clear of the slab", "SiH3*": "Si to 3 Mo; H to 1 Mo (×2)"}, "at_the_top": {"bonds_to_the_slab_Å": {"Si1–Mo(s)": [2.64, 2.87], "H3–Mo(s)": [1.84, 1.98]}, "own_bonds_Å": {"Si1–H2": 1.52, "Si1–H3": 1.79, "Si1–H4": 1.53, "Si1–Si5": 2.45, "Si5–H6": 1.5, "Si5–H7": 1.5, "Si5–H8": 1.5}, "bader_charge_e": -0.6, "bader_charges_e": {"Si1": 1.23, "H2": -0.61, "H3": -0.45, "H4": -0.65, "Si5": 1.86, "H6": -0.65, "H7": -0.66, "H8": -0.66}, "work_function_eV": {"the_layer_alone": 3.07, "with_it": 3.65}, "wavenumbers_cm-1": "68 108 149 180 195 340 348 486 499 530 642 707 784 844 923 955 970 1147 1361 1930 2010 2099 2113 2126", "to_the_nearest_spectators_Å": ["H3–H(l) 2.04", "Si5–H(l) 2.24", "H7–H(l) 2.46"], "structure_Å": "Si1 0.00 0.00 2.22; H2 0.97 0.69 3.17; H3 0.82 1.18 1.16; H4 0.02 -1.35 2.94; Si5 -1.53 0.95 3.88; H6 -1.52 -0.08 4.97; H7 -2.97 1.27 3.59; H8 -0.93 2.18 4.50; Mo(s) -1.35 -0.17 -0.30; Mo(s) 1.37 -0.11 -0.03; Mo(s) 0.38 2.39 -0.34; H(l) 1.15 2.91 2.19; H(l) -2.54 -0.91 3.16; H(l) -4.45 3.17 3.12"}}, "notes": ["In RPBE the reactant lies above the free molecule at this structure, so barriers and rates from that state mean little there."], "doubts": ["Some of these results are doubtful; see the notes after them."], "notes_on_the_results": {"doubts": ["On PET-MAD 22 of 56 starts of Si2H6* broke up, so it may split where it reaches the slab, as most of those starts put it in a ready hole in the layer. Its state is only the lowest that stayed whole."]}, "run_times": ["a search for a fragment's layers with the learned potential PET-MAD (136 atoms): 2,316 s on 16 vCPUs (AMD EPYC).", "anneals by molecular dynamics, and relaxations with a learned potential, and not DFT (109 atoms): 113 s on one shared H100.", "relaxations with a learned potential, and not DFT (109 atoms): 2 s on one shared H100.", "rev-vdW-DF2 relaxation of a slab in our DFT code, 4 runs (109 atoms): 74 to 183 s each on 16 vCPUs (AMD EPYC).", "rev-vdW-DF2 single point on a slab in our DFT code, with a search for lower electronic states, 4 runs (109 to 117 atoms): 34 to 660 s each on 16 vCPUs (AMD EPYC, Intel Xeon).", "a search for a fragment's poses with the learned potential PET-MAD (72 atoms): 119 s on 16 vCPUs (AMD EPYC).", "a search for a fragment's poses among spectators with the learned potential PET-MAD (117 atoms): 558 s on 16 vCPUs (AMD EPYC).", "a search for a step's saddles with the learned potential PET-MAD (117 atoms): 5,652 s on 16 vCPUs (Intel Xeon).", "rev-vdW-DF2 search for a saddle and its ends in our DFT code, with the learned potential PET-MAD choosing the steps (117 atoms): 2,490 s on 16 vCPUs (Intel Xeon).", "r²SCAN+rVV10 single point on a slab in our DFT code, with a search for lower electronic states, 2 runs (109 to 117 atoms): 256 to 282 s each on 16 vCPUs (AMD EPYC).", "optB88-vdW single point on a slab in our DFT code, with a search for lower electronic states, 2 runs (109 to 117 atoms): 78 to 88 s each on 16 vCPUs (AMD EPYC).", "RPBE single point on a slab in our DFT code, with a search for lower electronic states, 2 runs (109 to 117 atoms): 77 to 111 s each on 16 vCPUs (AMD EPYC, Intel Xeon).", "rev-vdW-DF2 force constants of an adsorbate by finite differences in our DFT code, 2 runs (117 atoms): 404 to 763 s each on 16 vCPUs (Intel Xeon)."]}